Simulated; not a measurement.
{"formula": "RuSbAs", "space_group": "P2_1/c", "property": "band gap", "method": {"name": "HSE06, without phonons or spin–orbit coupling, but for the values that name the coupling", "program": "dft", "known_error": "In our tests on 13 compounds of Ru, Rh or Os without moments, to which it gave under 2.3 eV, HSE06's gap was always wider than the measured one, by 0.35 eV on average."}, "notes": ["HSE06's band edges were sought on its k-mesh, at points where the ground state's bands lie at or near their edges, and where its own levels pointed to a narrower gap. So a place that symmetry doesn't fix is usually taken from those bands, and is only rough.", "The change that spin–orbit coupling makes to the gap is from HSE06 made self-consistent with it.", "Coordinates of k are in the reciprocal axes of the conventional cell."], "structure": {"cell": {"a": 6.205, "b": 6.464, "c": 6.505, "beta": 118.49}, "sites": [["Ru", "4e", 0.2368, 0.0066, 0.4916], ["Sb", "4e", 0.335, 0.6342, 0.6668], ["As", "4e", 0.1575, 0.1402, 0.8128]], "relaxed_in": "r²SCAN", "starting_structure": "a calculated one from the Alexandria database"}, "values": {"band_gap_eV": 0.73, "gap_type": "indirect", "valence_top_at": "zone-boundary point k = (0, 0.5, 0)", "conduction_bottom_at": "near k = (0.52, 0, −0.27)", "least_direct_gap_eV": 1.11, "least_direct_gap_at": "near k = (0.36, 0.01, 0.28)", "band_gap_with_spin_orbit_eV": 0.75, "least_direct_gap_with_spin_orbit_eV": 1.12}, "ground_state": {"method": "r²SCAN", "program": "dft", "energy_above_hull_meV_per_atom": 20, "band_gap_eV": 0.35, "band_gap_with_spin_orbit_eV": 0.37, "magnetic_order": "none"}, "run_times": {"this_property": ["HSE06 single point with band energies, 2 runs (12 atoms): 15 s (20 k-points, bands at 2 k-points) and 39 s (72 k-points, bands at 10 k-points) on 16 vCPUs (AMD EPYC).", "HSE06+SOC single point with band energies (12 atoms, 20 k-points, bands at 2 k-points): 71 s on 32 vCPUs (AMD EPYC).", "Together these used 52 vCPU-minutes."]}}